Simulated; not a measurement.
{"material": "amorphous Si₀.₉Al₀.₁O₁.₆₇N₀.₁₉ on InP", "family": "amorphous insulators on silicon, germanium and other cubic channels", "design": {"channel": "InP", "host": "Si", "guest": "Al", "share": 0.1, "nitrogen": 0.1}, "what": "one periodic stack of amorphous Si₀.₉Al₀.₁O₁.₆₇N₀.₁₉ and InP(001), with two interfaces", "formula": "Al6In48N12O107P40Si52", "method": "A stack is periodic, with two abrupt interfaces on InP(001), and has no native oxide, interlayer, hydrogen or fixed charge. Both of the channel's faces end in In. The insulator has just enough extra anions to take the electrons of the faces' cut bonds. The insulator was melted and quenched between the faces by the learned potential PET-MAD, with every mass set to 25 u, under restraints that keep the channel whole, its back bonds free of anions, the anions apart and the film unpolarised. Then r²SCAN relaxed it for up to about eight steps at one k-point, with the channel's inner planes held, and lined up the two sides by the potentials at their atoms. The insulator's edges are medians over 6 cells of the glass alone, which PET-MAD quenched and r²SCAN relaxed. They are from PBE0 with 1/ε∞ of exact exchange, in one snapshot of PET-MAD's zero-point and 300 K vibrations. The channel's edges are HSE06's at r²SCAN's lattice, with the valence edge raised as spin–orbit coupling raises r²SCAN's. The code is our DFT code, but for the channel's lattice and spin–orbit shift and the glass's ε∞, which are VASP's.", "check_against_measurements": {"summary": "This method failed its check, against internal photoemission from one group on 12 channels and photoemission from seven groups on silicon. Between channels, a change in the insulator's conduction edge over the channel's valence edge was 0.68 eV off (root mean square), where 0.5 was allowed and predicting no change gives 0.70. A change of insulator was 0.69 eV off for electrons, against 0.64, and 0.87 for holes, against 0.92. Without silica, both were about twice as far off as predicting no change. Against internal photoemission, the conduction edges of insulators other than silica lay 0.5 eV too low on silicon, on average, and 0.5 eV too high on germanium. Barriers for holes were 0.7 eV too high on average, and Al₂O₃'s and HfO₂'s on silicon 0.9 to 2.3 eV too high. Nine of the alloy channels weren't compared, SiGe among them. The channel's gap, which the barrier for electrons subtracts, is unchecked, as are the density, the permittivity and the bonds.", "properties": {}}, "caveats": ["The potential feels no long-range field, and it sets where the ions near the interface end up, and so the interface's dipole. Melting eight pairs again in r²SCAN moved their mean barriers by up to 0.7 eV, and the standard errors leave that out.", "A stack has a gap if r²SCAN gives it over 0.3 eV at its one k-point. The others are averaged in, and the mean is unsound if they are the majority.", "By our own rule, a cell is partly crystallised if its cations' strongest Bragg peak is over half a perfect crystal's. Glassy ones have 0.15 to 0.4 of it, and some lie between.", "The hybrid's gaps of these glasses can miss those of real films by about 2 eV either way. Silica's is 9.9 eV against a measured 8.9 (Afanas'ev and Stesmans, 2000)."], "this_stack": {"electron_barrier_ev": 4.755, "hole_barrier_ev": 2.003, "r2scan_gap_at_one_k_point_ev": 0.308}, "mean_of_all_stacks": {"electron_barrier_ev": 4.374, "hole_barrier_ev": 2.39, "percent_with_a_gap": 50.0}, "partly_crystallised": false, "strongest_bragg_peak_of_the_cations": 0.139, "mean_atom_of_the_channel_faces": {"bonds_to_insulator_anions": 2.188, "bonds_to_insulator_cations": 0.312, "bonds_along_the_face": 0.0, "share_with_under_four_bonds": 0.125}, "largest_force_left_ev_angstrom": 0.053, "quench_ps": 13.8, "structure_from_learned_potential": {"lattice_angstrom": [[11.81, 0.0, 0.0], [0.0, 11.81, 0.0], [0.0, 0.0, 34.439]], "sites_fractional": [["In", 0.9748, 0.0079, 0.4398], ["In", 0.2552, 0.2714, 0.4193], ["In", 0.9963, 0.5179, 0.4409], ["In", 0.2704, 0.8057, 0.4324], ["In", 0.4904, 0.9912, 0.4056], ["In", 0.744, 0.2468, 0.4222], ["In", 0.5259, 0.5386, 0.4242], ["In", 0.7503, 0.7705, 0.4326], ["P", 0.1116, 0.3933, 0.389], ["P", 0.3612, 0.1324, 0.3771], ["P", 0.1127, 0.8879, 0.3907], ["P", 0.3648, 0.6386, 0.3909], ["P", 0.6199, 0.3834, 0.3856], ["P", 0.8855, 0.1274, 0.3853], ["P", 0.633, 0.86, 0.3777], ["P", 0.8747, 0.6318, 0.3923], ["In", 0.0057, 0.2555, 0.3432], ["In", 0.2368, 0.9938, 0.3415], ["In", 0.0004, 0.7522, 0.3459], ["In", 0.2501, 0.5041, 0.3445], ["In", 0.5008, 0.2546, 0.341], ["In", 0.7564, 0.003, 0.3426], ["In", 0.4937, 0.7415, 0.3411], ["In", 0.7556, 0.5076, 0.3444], ["P", 0.125, 0.125, 0.3001], ["P", 0.375, 0.375, 0.3001], ["P", 0.125, 0.625, 0.3001], ["P", 0.375, 0.875, 0.3001], ["P", 0.625, 0.125, 0.3001], ["P", 0.875, 0.375, 0.3001], ["P", 0.625, 0.625, 0.3001], ["P", 0.875, 0.875, 0.3001], ["In", 0.0, 0.0, 0.2572], ["In", 0.25, 0.25, 0.2572], ["In", 0.0, 0.5, 0.2572], ["In", 0.25, 0.75, 0.2572], ["In", 0.5, 0.0, 0.2572], ["In", 0.75, 0.25, 0.2572], ["In", 0.5, 0.5, 0.2572], ["In", 0.75, 0.75, 0.2572], ["P", 0.125, 0.375, 0.2143], ["P", 0.375, 0.125, 0.2143], ["P", 0.125, 0.875, 0.2143], ["P", 0.375, 0.625, 0.2143], ["P", 0.625, 0.375, 0.2143], ["P", 0.875, 0.125, 0.2143], ["P", 0.625, 0.875, 0.2143], ["P", 0.875, 0.625, 0.2143], ["In", 0.0, 0.25, 0.1715], ["In", 0.25, 0.0, 0.1715], ["In", 0.0, 0.75, 0.1715], ["In", 0.25, 0.5, 0.1715], ["In", 0.5, 0.25, 0.1715], ["In", 0.75, 0.0, 0.1715], ["In", 0.5, 0.75, 0.1715], ["In", 0.75, 0.5, 0.1715], ["P", 0.125, 0.125, 0.1286], ["P", 0.375, 0.375, 0.1286], ["P", 0.125, 0.625, 0.1286], ["P", 0.375, 0.875, 0.1286], ["P", 0.625, 0.125, 0.1286], ["P", 0.875, 0.375, 0.1286], ["P", 0.625, 0.625, 0.1286], ["P", 0.875, 0.875, 0.1286], ["In", 0.0144, 0.9885, 0.0868], ["In", 0.251, 0.2538, 0.0852], ["In", 0.9946, 0.5031, 0.0883], ["In", 0.2519, 0.7568, 0.0822], ["In", 0.4996, 0.998, 0.0869], ["In", 0.7479, 0.2561, 0.084], ["In", 0.5036, 0.4953, 0.0844], ["In", 0.7488, 0.7511, 0.0871], ["P", 0.1212, 0.3871, 0.0461], ["P", 0.3931, 0.1371, 0.0469], ["P", 0.1305, 0.8817, 0.0352], ["P", 0.3896, 0.6309, 0.041], ["P", 0.6323, 0.3857, 0.038], ["P", 0.8989, 0.1302, 0.0504], ["P", 0.6268, 0.8732, 0.0417], ["P", 0.8827, 0.6351, 0.0455], ["In", 0.0221, 0.2473, 0.0028], ["In", 0.2651, 0.0295, 0.0023], ["In", 0.0222, 0.7182, 0.9955], ["In", 0.2434, 0.5158, 0.0035], ["In", 0.517, 0.2465, 0.9955], ["In", 0.7724, 0.0037, 0.0132], ["In", 0.5453, 0.715, 0.9982], ["In", 0.7852, 0.5112, 0.9963], ["Si", 0.1502, 0.6816, 0.7822], ["O", 0.1116, 0.6557, 0.4503], ["O", 0.9331, 0.0106, 0.6099], ["Si", 0.2295, 0.8272, 0.5828], ["O", 0.4141, 0.6358, 0.8495], ["O", 0.0742, 0.8379, 0.8946], ["O", 0.3057, 0.1474, 0.6589], ["O", 0.215, 0.6536, 0.6691], ["O", 0.0956, 0.3321, 0.8764], ["O", 0.5755, 0.4794, 0.8971], ["O", 0.0913, 0.3542, 0.7591], ["O", 0.6366, 0.0897, 0.4224], ["Si", 0.5806, 0.5074, 0.7913], ["O", 0.094, 0.0649, 0.6581], ["O", 0.0598, 0.5857, 0.7675], ["O", 0.2171, 0.7625, 0.7483], ["O", 0.1328, 0.6196, 0.5279], ["O", 0.5226, 0.4196, 0.8215], ["Si", 0.6421, 0.3227, 0.7386], ["O", 0.8451, 0.8594, 0.5629], ["Si", 0.099, 0.2926, 0.5885], ["Si", 0.004, 0.457, 0.7728], ["O", 0.6623, 0.443, 0.7615], ["O", 0.193, 0.8207, 0.4897], ["O", 0.4178, 0.7879, 0.6669], ["O", 0.1378, 0.7502, 0.6064], ["Al", 0.7417, 0.2312, 0.8786], ["O", 0.8403, 0.004, 0.9091], ["O", 0.1346, 0.9878, 0.845], ["Si", 0.106, 0.7052, 0.6491], ["Si", 0.5745, 0.027, 0.8533], ["Si", 0.709, 0.8993, 0.7172], ["O", 0.5958, 0.1756, 0.5445], ["O", 0.1907, 0.1904, 0.9786], ["Al", 0.6981, 0.4392, 0.5576], ["Si", 0.76, 0.1429, 0.6949], ["O", 0.3008, 0.237, 0.8785], ["O", 0.8241, 0.0818, 0.5492], ["Si", 0.6505, 0.58, 0.9144], ["Si", 0.2865, 0.5862, 0.8484], ["O", 0.3038, 0.8997, 0.6135], ["Si", 0.514, 0.9035, 0.7769], ["Si", 0.696, 0.0328, 0.461], ["O", 0.1634, 0.6414, 0.9762], ["Si", 0.6773, 0.0977, 0.7754], ["Si", 0.4566, 0.9712, 0.4892], ["Si", 0.0595, 0.247, 0.7313], ["O", 0.9173, 0.6407, 0.5553], ["O", 0.7931, 0.3276, 0.5296], ["O", 0.4766, 0.5894, 0.7752], ["O", 0.8941, 0.2082, 0.8807], ["O", 0.6266, 0.6131, 0.8194], ["O", 0.7122, 0.3515, 0.8525], ["O", 0.9712, 0.1513, 0.7473], ["Si", 0.0933, 0.1738, 0.5068], ["O", 0.613, 0.8985, 0.865], ["N", 0.0705, 0.0344, 0.4925], ["Al", 0.9904, 0.3017, 0.8445], ["O", 0.4326, 0.2102, 0.5988], ["O", 0.0051, 0.2266, 0.6153], ["Si", 0.9769, 0.11, 0.6389], ["O", 0.9624, 0.9707, 0.7963], ["N", 0.9955, 0.8022, 0.506], ["O", 0.4028, 0.3584, 0.6516], ["O", 0.9812, 0.2409, 0.4914], ["N", 0.0908, 0.7744, 0.8169], ["O", 0.5387, 0.7167, 0.5264], ["O", 0.2219, 0.2976, 0.6104], ["O", 0.9155, 0.6215, 0.9565], ["O", 0.6602, 0.1292, 0.6615], ["O", 0.2811, 0.457, 0.8631], ["Si", 0.6483, 0.658, 0.5056], ["Si", 0.9294, 0.108, 0.9118], ["O", 0.5712, 0.3766, 0.5703], ["N", 0.4101, 0.2215, 0.946], ["O", 0.4097, 0.1017, 0.4886], ["Si", 0.5851, 0.8296, 0.9036], ["O", 0.6996, 0.1576, 0.9893], ["N", 0.7242, 0.0435, 0.7308], ["O", 0.612, 0.4717, 0.6553], ["O", 0.7047, 0.9865, 0.6038], ["N", 0.9824, 0.7071, 0.666], ["O", 0.8617, 0.8942, 0.976], ["O", 0.8994, 0.4537, 0.7413], ["Al", 0.7358, 0.1821, 0.5304], ["O", 0.6025, 0.8585, 0.7449], ["O", 0.2033, 0.6628, 0.8751], ["Si", 0.7395, 0.5154, 0.6439], ["O", 0.6037, 0.6974, 0.8977], ["Si", 0.8259, 0.985, 0.5817], ["O", 0.7476, 0.1482, 0.4797], ["O", 0.2414, 0.9654, 0.7032], ["Si", 0.5032, 0.262, 0.5624], ["Si", 0.431, 0.8718, 0.6303], ["O", 0.8344, 0.3649, 0.4521], ["N", 0.4567, 0.0573, 0.8857], ["N", 0.4084, 0.9018, 0.4499], ["O", 0.3921, 0.9862, 0.9652], ["O", 0.782, 0.5638, 0.9021], ["O", 0.3209, 0.7498, 0.5583], ["Si", 0.3586, 0.2288, 0.4917], ["O", 0.2302, 0.372, 0.9335], ["Si", 0.5836, 0.3859, 0.8619], ["O", 0.9085, 0.1666, 0.9551], ["O", 0.9839, 0.6427, 0.8787], ["N", 0.9681, 0.472, 0.4983], ["O", 0.5318, 0.3484, 0.7119], ["Si", 0.423, 0.1977, 0.8972], ["O", 0.4883, 0.8033, 0.808], ["O", 0.8769, 0.1214, 0.671], ["O", 0.1176, 0.2043, 0.5512], ["Si", 0.1321, 0.9627, 0.8904], ["Si", 0.8856, 0.6505, 0.9115], ["Si", 0.6311, 0.006, 0.6428], ["Si", 0.2905, 0.2836, 0.9638], ["Si", 0.1059, 0.7057, 0.4939], ["O", 0.7665, 0.7363, 0.5046], ["O", 0.757, 0.499, 0.5982], ["N", 0.5742, 0.018, 0.8013], ["Si", 0.7865, 0.2399, 0.9651], ["O", 0.6721, 0.1127, 0.864], ["Si", 0.0853, 0.9203, 0.8078], ["Si", 0.4984, 0.6706, 0.8143], ["O", 0.5013, 0.8063, 0.5956], ["O", 0.1715, 0.9597, 0.7741], ["O", 0.7975, 0.1212, 0.798], ["O", 0.6673, 0.8788, 0.9383], ["N", 0.8181, 0.811, 0.716], ["N", 0.7606, 0.28, 0.7133], ["Al", 0.3566, 0.6627, 0.6793], ["O", 0.3986, 0.2861, 0.5311], ["O", 0.6713, 0.5345, 0.5204], ["Si", 0.3397, 0.2531, 0.6304], ["Si", 0.8822, 0.7565, 0.5348], ["O", 0.842, 0.7808, 0.9082], ["Si", 0.9327, 0.1053, 0.79], ["O", 0.5977, 0.9715, 0.4855], ["O", 0.3394, 0.3646, 0.9983], ["O", 0.1728, 0.1822, 0.7173], ["O", 0.0074, 0.1808, 0.8182], ["O", 0.9902, 0.3054, 0.6953], ["O", 0.4531, 0.8423, 0.9151], ["Si", 0.8941, 0.3528, 0.4945], ["Si", 0.0859, 0.728, 0.8659], ["O", 0.6451, 0.594, 0.9631], ["Si", 0.2053, 0.0889, 0.6843], ["O", 0.2448, 0.6043, 0.8038], ["O", 0.4345, 0.915, 0.531], ["O", 0.6624, 0.9064, 0.6725], ["O", 0.2556, 0.9591, 0.9087], ["O", 0.2147, 0.2165, 0.4835], ["Si", 0.0979, 0.9076, 0.5132], ["Si", 0.2245, 0.3506, 0.8861], ["O", 0.6222, 0.6543, 0.4576], ["Si", 0.8533, 0.7239, 0.6821], ["O", 0.0567, 0.0606, 0.9115], ["O", 0.3893, 0.3101, 0.455], ["O", 0.8373, 0.4439, 0.6663], ["O", 0.7999, 0.9416, 0.4517], ["Si", 0.8065, 0.8896, 0.9333], ["Si", 0.8719, 0.3727, 0.704], ["Al", 0.0196, 0.5321, 0.5442], ["O", 0.1553, 0.9134, 0.5559], ["O", 0.4293, 0.5448, 0.6891], ["O", 0.8518, 0.3459, 0.9863], ["O", 0.4958, 0.9905, 0.6362], ["O", 0.7206, 0.2734, 0.927], ["Si", 0.2582, 0.9, 0.7449], ["O", 0.3895, 0.9199, 0.7564], ["O", 0.614, 0.2193, 0.7679], ["Si", 0.3897, 0.9657, 0.919], ["O", 0.057, 0.4162, 0.5746], ["Si", 0.4951, 0.4312, 0.6763], ["Si", 0.4523, 0.7934, 0.5521], ["O", 0.7602, 0.6455, 0.6597], ["O", 0.5179, 0.2765, 0.8779], ["O", 0.9652, 0.4223, 0.8159]]}, "structure_after_r2scan": {"lattice_angstrom": [[11.81, 0.0, 0.0], [0.0, 11.81, 0.0], [0.0, 0.0, 34.439]], "sites_fractional": [["In", 0.9675, 0.9967, 0.4401], ["In", 0.2469, 0.2589, 0.4198], ["In", 0.989, 0.5031, 0.4415], ["In", 0.2615, 0.7916, 0.4325], ["In", 0.4833, 0.9793, 0.4061], ["In", 0.7342, 0.2339, 0.4226], ["In", 0.5174, 0.526, 0.424], ["In", 0.7425, 0.758, 0.4341], ["P", 0.1075, 0.3855, 0.389], ["P", 0.3568, 0.1238, 0.3773], ["P", 0.1071, 0.8811, 0.391], ["P", 0.3598, 0.6297, 0.3903], ["P", 0.6155, 0.3754, 0.3852], ["P", 0.8804, 0.1199, 0.3857], ["P", 0.6295, 0.8509, 0.378], ["P", 0.87, 0.6244, 0.3932], ["In", 0.0005, 0.2493, 0.3435], ["In", 0.231, 0.9876, 0.3416], ["In", 0.9954, 0.7461, 0.3464], ["In", 0.2452, 0.4978, 0.3445], ["In", 0.4951, 0.2484, 0.3411], ["In", 0.7509, 0.9969, 0.3432], ["In", 0.4886, 0.7356, 0.3413], ["In", 0.7517, 0.5032, 0.3449], ["P", 0.125, 0.125, 0.3001], ["P", 0.375, 0.375, 0.3001], ["P", 0.125, 0.625, 0.3001], ["P", 0.375, 0.875, 0.3001], ["P", 0.625, 0.125, 0.3001], ["P", 0.875, 0.375, 0.3001], ["P", 0.625, 0.625, 0.3001], ["P", 0.875, 0.875, 0.3001], ["In", 0.0, 0.0, 0.2572], ["In", 0.25, 0.25, 0.2572], ["In", 0.0, 0.5, 0.2572], ["In", 0.25, 0.75, 0.2572], ["In", 0.5, 0.0, 0.2572], ["In", 0.75, 0.25, 0.2572], ["In", 0.5, 0.5, 0.2572], ["In", 0.75, 0.75, 0.2572], ["P", 0.125, 0.375, 0.2143], ["P", 0.375, 0.125, 0.2143], ["P", 0.125, 0.875, 0.2143], ["P", 0.375, 0.625, 0.2143], ["P", 0.625, 0.375, 0.2143], ["P", 0.875, 0.125, 0.2143], ["P", 0.625, 0.875, 0.2143], ["P", 0.875, 0.625, 0.2143], ["In", 0.0, 0.25, 0.1715], ["In", 0.25, 0.0, 0.1715], ["In", 0.0, 0.75, 0.1715], ["In", 0.25, 0.5, 0.1715], ["In", 0.5, 0.25, 0.1715], ["In", 0.75, 0.0, 0.1715], ["In", 0.5, 0.75, 0.1715], ["In", 0.75, 0.5, 0.1715], ["P", 0.125, 0.125, 0.1286], ["P", 0.375, 0.375, 0.1286], ["P", 0.125, 0.625, 0.1286], ["P", 0.375, 0.875, 0.1286], ["P", 0.625, 0.125, 0.1286], ["P", 0.875, 0.375, 0.1286], ["P", 0.625, 0.625, 0.1286], ["P", 0.875, 0.875, 0.1286], ["In", 0.0148, 0.9879, 0.0863], ["In", 0.2515, 0.2526, 0.0851], ["In", 0.9941, 0.503, 0.0879], ["In", 0.2521, 0.7567, 0.0815], ["In", 0.4999, 0.997, 0.0864], ["In", 0.7482, 0.2556, 0.0835], ["In", 0.5051, 0.4945, 0.0836], ["In", 0.7486, 0.7511, 0.0869], ["P", 0.12, 0.3842, 0.0462], ["P", 0.3929, 0.1362, 0.0464], ["P", 0.13, 0.8807, 0.0342], ["P", 0.3906, 0.6307, 0.0402], ["P", 0.6331, 0.384, 0.0367], ["P", 0.8986, 0.1295, 0.0497], ["P", 0.6268, 0.8722, 0.0409], ["P", 0.8792, 0.6329, 0.0452], ["In", 0.0201, 0.2462, 0.0019], ["In", 0.2661, 0.0278, 0.0009], ["In", 0.017, 0.7174, 0.9956], ["In", 0.2429, 0.5129, 0.0038], ["In", 0.5154, 0.244, 0.9943], ["In", 0.7724, 0.0029, 0.0118], ["In", 0.5468, 0.7146, 0.9973], ["In", 0.7857, 0.5095, 0.9943], ["Si", 0.147, 0.6696, 0.7816], ["O", 0.1061, 0.6399, 0.45], ["O", 0.9255, 0.9905, 0.6101], ["Si", 0.2203, 0.8079, 0.5826], ["O", 0.4122, 0.6282, 0.8489], ["O", 0.0751, 0.8328, 0.894], ["O", 0.2983, 0.1301, 0.6577], ["O", 0.207, 0.6358, 0.6699], ["O", 0.0901, 0.3303, 0.8754], ["O", 0.5695, 0.4787, 0.8957], ["O", 0.0868, 0.3418, 0.7572], ["O", 0.6294, 0.0779, 0.423], ["Si", 0.5752, 0.5021, 0.7889], ["O", 0.0857, 0.0465, 0.6584], ["O", 0.0577, 0.5736, 0.7662], ["O", 0.2161, 0.7491, 0.7482], ["O", 0.1246, 0.6028, 0.5275], ["O", 0.5158, 0.4152, 0.8195], ["Si", 0.6369, 0.312, 0.7375], ["O", 0.8359, 0.8416, 0.5626], ["Si", 0.0914, 0.2747, 0.5882], ["Si", 0.0, 0.4456, 0.7702], ["O", 0.6547, 0.4356, 0.759], ["O", 0.1844, 0.8047, 0.4896], ["O", 0.4087, 0.7706, 0.6668], ["O", 0.1308, 0.7295, 0.6066], ["Al", 0.737, 0.2326, 0.8774], ["O", 0.8342, 0.0006, 0.9084], ["O", 0.1455, 0.9755, 0.8435], ["Si", 0.0976, 0.6847, 0.6492], ["Si", 0.571, 0.0262, 0.8525], ["Si", 0.7031, 0.886, 0.7173], ["O", 0.5877, 0.1558, 0.5438], ["O", 0.1879, 0.188, 0.9791], ["Al", 0.6904, 0.4216, 0.5565], ["Si", 0.752, 0.1293, 0.6938], ["O", 0.2926, 0.2311, 0.8795], ["O", 0.8157, 0.0643, 0.5499], ["Si", 0.6462, 0.5784, 0.9127], ["Si", 0.2847, 0.5793, 0.8484], ["O", 0.2947, 0.8812, 0.613], ["Si", 0.5107, 0.8954, 0.7774], ["Si", 0.6891, 0.0189, 0.4612], ["O", 0.1592, 0.6394, 0.9785], ["Si", 0.6752, 0.0885, 0.7748], ["Si", 0.45, 0.9527, 0.4889], ["Si", 0.0547, 0.2331, 0.73], ["O", 0.9092, 0.6231, 0.5545], ["O", 0.7865, 0.3101, 0.5296], ["O", 0.4725, 0.5877, 0.7739], ["O", 0.8885, 0.2057, 0.8793], ["O", 0.6235, 0.6049, 0.818], ["O", 0.7049, 0.3521, 0.8517], ["O", 0.9673, 0.139, 0.7477], ["Si", 0.0855, 0.1569, 0.5064], ["O", 0.6142, 0.9005, 0.8657], ["N", 0.0624, 0.0176, 0.4928], ["Al", 0.988, 0.2946, 0.8426], ["O", 0.4257, 0.1917, 0.5982], ["O", 0.9982, 0.2071, 0.6147], ["Si", 0.9695, 0.0911, 0.6386], ["O", 0.9619, 0.961, 0.7986], ["N", 0.9866, 0.785, 0.5054], ["O", 0.3955, 0.3405, 0.6507], ["O", 0.9737, 0.2235, 0.4904], ["N", 0.0897, 0.7641, 0.8164], ["O", 0.5301, 0.6969, 0.5266], ["O", 0.2146, 0.2804, 0.6096], ["O", 0.9112, 0.6178, 0.9562], ["O", 0.6514, 0.1137, 0.6607], ["O", 0.2808, 0.4515, 0.8647], ["Si", 0.6399, 0.6404, 0.5054], ["Si", 0.9247, 0.1039, 0.9094], ["O", 0.5644, 0.3573, 0.569], ["N", 0.4063, 0.2186, 0.9457], ["O", 0.4023, 0.0831, 0.4877], ["Si", 0.5821, 0.828, 0.9028], ["O", 0.7001, 0.157, 0.9882], ["N", 0.7178, 0.0318, 0.7304], ["O", 0.6055, 0.452, 0.6544], ["O", 0.6972, 0.9664, 0.6045], ["N", 0.9731, 0.6844, 0.6655], ["O", 0.8602, 0.891, 0.9751], ["O", 0.8957, 0.4417, 0.7387], ["Al", 0.7284, 0.1647, 0.5308], ["O", 0.6006, 0.8463, 0.7468], ["O", 0.2033, 0.6576, 0.8753], ["Si", 0.7315, 0.4988, 0.6427], ["O", 0.6015, 0.6964, 0.8959], ["Si", 0.8177, 0.9664, 0.582], ["O", 0.7412, 0.1329, 0.4803], ["O", 0.2397, 0.9504, 0.7021], ["Si", 0.4957, 0.2428, 0.5616], ["Si", 0.4218, 0.8538, 0.63], ["O", 0.826, 0.3501, 0.4522], ["N", 0.4531, 0.0552, 0.8855], ["N", 0.4025, 0.8839, 0.4493], ["O", 0.3961, 0.9828, 0.9654], ["O", 0.7784, 0.5604, 0.9017], ["O", 0.3115, 0.7319, 0.5575], ["Si", 0.3511, 0.21, 0.4912], ["O", 0.2223, 0.3677, 0.9339], ["Si", 0.5757, 0.3849, 0.8603], ["O", 0.9069, 0.1627, 0.9532], ["O", 0.9839, 0.6369, 0.8792], ["N", 0.9621, 0.4537, 0.4984], ["O", 0.5245, 0.3315, 0.7113], ["Si", 0.4175, 0.195, 0.8966], ["O", 0.4868, 0.7985, 0.8101], ["O", 0.8689, 0.1054, 0.6703], ["O", 0.1102, 0.1878, 0.5506], ["Si", 0.1325, 0.9576, 0.8891], ["Si", 0.8831, 0.6461, 0.9108], ["Si", 0.6212, 0.9896, 0.6428], ["Si", 0.2871, 0.2811, 0.9635], ["Si", 0.0977, 0.6894, 0.4936], ["O", 0.758, 0.7193, 0.5042], ["O", 0.7474, 0.4841, 0.5969], ["N", 0.5704, 0.0115, 0.8011], ["Si", 0.7871, 0.2382, 0.9634], ["O", 0.6655, 0.1151, 0.8633], ["Si", 0.0864, 0.9098, 0.8072], ["Si", 0.4963, 0.6648, 0.8136], ["O", 0.4914, 0.7864, 0.5955], ["O", 0.1665, 0.9472, 0.7718], ["O", 0.7952, 0.1087, 0.798], ["O", 0.6646, 0.872, 0.9387], ["N", 0.8117, 0.7977, 0.7144], ["N", 0.7548, 0.2672, 0.7121], ["Al", 0.3493, 0.6446, 0.6791], ["O", 0.3903, 0.2664, 0.5308], ["O", 0.664, 0.5157, 0.5188], ["Si", 0.3324, 0.2356, 0.6294], ["Si", 0.8739, 0.7394, 0.5345], ["O", 0.8408, 0.7768, 0.9077], ["Si", 0.9308, 0.0944, 0.7905], ["O", 0.5912, 0.9541, 0.4848], ["O", 0.3375, 0.3621, 0.9977], ["O", 0.1672, 0.1665, 0.7164], ["O", 0.0059, 0.1697, 0.8188], ["O", 0.9842, 0.2891, 0.6939], ["O", 0.4502, 0.8401, 0.9143], ["Si", 0.8867, 0.3356, 0.4943], ["Si", 0.0857, 0.7216, 0.8654], ["O", 0.6409, 0.5926, 0.9617], ["Si", 0.1989, 0.0726, 0.6835], ["O", 0.2394, 0.5919, 0.8043], ["O", 0.4282, 0.8964, 0.5307], ["O", 0.6494, 0.8926, 0.6737], ["O", 0.2512, 0.961, 0.9115], ["O", 0.2069, 0.1985, 0.4829], ["Si", 0.0887, 0.8901, 0.5132], ["Si", 0.2185, 0.3464, 0.8863], ["O", 0.6131, 0.6407, 0.4575], ["Si", 0.8441, 0.7078, 0.681], ["O", 0.0513, 0.0557, 0.9076], ["O", 0.3824, 0.293, 0.4551], ["O", 0.8317, 0.4279, 0.6641], ["O", 0.7939, 0.9289, 0.4517], ["Si", 0.8035, 0.8853, 0.9324], ["Si", 0.8668, 0.3581, 0.702], ["Al", 0.0125, 0.5148, 0.5443], ["O", 0.1445, 0.8939, 0.5561], ["O", 0.423, 0.5271, 0.6883], ["O", 0.8539, 0.3432, 0.9851], ["O", 0.4865, 0.9729, 0.6352], ["O", 0.7192, 0.2749, 0.9261], ["Si", 0.256, 0.8865, 0.7438], ["O", 0.3858, 0.9082, 0.7569], ["O", 0.6143, 0.2119, 0.7686], ["Si", 0.3879, 0.9638, 0.9189], ["O", 0.0485, 0.3983, 0.5745], ["Si", 0.488, 0.4131, 0.6753], ["Si", 0.4433, 0.7745, 0.5519], ["O", 0.75, 0.6281, 0.6595], ["O", 0.509, 0.2772, 0.8773], ["O", 0.9595, 0.4118, 0.8134]]}, "definitions": "The barrier for holes is the channel's valence edge less the insulator's, and that for electrons is the insulator's conduction edge less the channel's. By our own rule, the glass's valence edge passes over one filled level for every 20 anions, which in oxides usually puts it 0.2 to 0.7 eV under the highest, and with nitrogen can put it further. Its conduction edge passes over up to as many empty levels that are spread over fewer than ten atoms.", "run_times": ["r²SCAN and HSE06 on the channel's crystal in our DFT code (8 atoms): 28 s on 16 vCPUs (AMD EPYC).", "melt, quench and vibrations of the glass with PET-MAD, 6 runs (117 atoms): 2,857 to 3,039 s each on 4 vCPUs (AMD EPYC).", "r²SCAN relaxation of the glass in our DFT code, 6 runs (117 atoms): 100 to 266 s each on 16 vCPUs (AMD EPYC, Intel Xeon).", "levels of the glass in our DFT code, once with HSE06 and twice with dielectric-dependent PBE0, 6 runs (117 atoms): 205 to 927 s each on 16 vCPUs (AMD EPYC, Intel Xeon).", "melt and quench of the insulator on the channel with PET-MAD, 10 runs (265 atoms): 880 to 2,311 s each on 16 vCPUs (AMD EPYC, Intel Xeon).", "r²SCAN relaxation of the stack in our DFT code, 10 runs (265 atoms): 203 to 427 s each on 16 vCPUs (AMD EPYC, Intel Xeon)."]}